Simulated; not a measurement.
{"formula": "Sr5MgZn2", "space_group": "I4/mcm", "property": "relaxed structure and formation energy", "method": {"name": "r²SCAN", "program": "dft", "known_error": "On alloys and other crystals with few anions or none in our tests, it missed measured formation enthalpies by 0.05 eV per atom and volumes by 1.5% on average. Its competing phases and elements may have used any of our builds. Put on one zero, their energies agreed within 0.13 meV per atom in nine of ten, but about one magnetic run in fifty ended in another state."}, "notes": ["A learned potential took the relaxation's first steps, and DFT finished it. No distortion of lower symmetry was looked for, except any that an order of spins or orbitals brings, so the crystal may be unstable against one.", "The states at the Fermi level are averaged over about 0.1 eV.", "A label such as Sr1 counts that element's sites, in the structure's order.", "Our list of phases has no other structure of this formula, so none was compared."], "caution": "Some of these results are doubtful; see the notes after them.", "structure": {"cell": {"a": 8.703, "c": 16.317}, "sites": [["Sr", "4c", 0, 0, 0], ["Sr", "16l", 0.1687, 0.6687, 0.1395], ["Mg", "4a", 0, 0, 0.25], ["Zn", "8h", 0.3908, 0.8908, 0]], "relaxed_in": "r²SCAN", "before_relaxation": {"source": "a calculated one from the Alexandria database", "space_group": "I4/mcm", "cell": {"a": 8.773, "c": 16.026}, "sites": [["Sr", "4c", 0, 0, 0], ["Sr", "16l", 0.1665, 0.6665, 0.1406], ["Mg", "4a", 0, 0, 0.25], ["Zn", "8h", 0.3844, 0.8844, 0]]}}, "values": {"formation_energy_eV_per_atom": null, "energy_above_hull_meV_per_atom": null, "cohesive_energy_eV_per_atom": 1.81, "band_gap_eV": 0.0, "states_at_fermi_level_per_eV_per_atom": 0.98, "unenhanced_sommerfeld_coefficient_mJ_per_K2_per_mol_of_atoms": 2.31, "density_g_per_cm3": 3.19, "volume_Å3_per_atom": 38.62, "magnetic_order": "antiferromagnetic", "kind_of_order_is_decided_in_this_method": false, "net_moment_μB_per_formula_unit": 0.0, "dimensions_of_bonding": 3, "is_polar": false, "nearest_neighbours_Å": {"Zn–Zn": 2.69, "Sr–Zn": 3.36, "Sr–Mg": 3.7}, "neighbours": {"Sr1": "4 Zn at 3.53 Å, 8 Sr at 3.96 Å and 2 Mg at 4.08 Å", "Sr2": "3 Zn (2 at 3.36 and 1 at 3.56 Å), 2 Mg at 3.70 Å and 4 Sr (2 at 3.96, 1 at 4.12 and 1 at 4.15 Å)", "Mg": "10 Sr (8 at 3.70 and 2 at 4.08 Å)", "Zn": "1 Zn at 2.69 Å and 8 Sr (4 at 3.36, 2 at 3.53 and 2 at 3.56 Å)"}, "lowest_mixture_of_other_formulas": [{"formula": "SrZn", "space_group": "Pnma", "share_of_atoms": 0.5, "formation_energy_eV_per_atom": -0.201, "structure_is_from": "the Materials Project"}, {"formula": "Sr", "share_of_atoms": 0.312}, {"formula": "SrMg2", "space_group": "P6_3/mmc", "share_of_atoms": 0.188, "formation_energy_eV_per_atom": null, "structure_is_from": "the Materials Project"}], "energy_above_that_mixture_meV_per_atom": null}, "notes_on_the_results": {"notes": ["The hull is built from a list of measured and predicted phases of these elements, in the same method. Most of those were relaxed by a learned potential and then loosely by DFT, which in a few left the potential's cell as it was. Unlike the crystal, the competing phases and elements weren't searched for opposed orders of spins that no one atom holds, which could lower some of them.", "The formation energy is relative to fcc Sr (ferromagnetic in r²SCAN, unlike the real metal; the moments lower that metal by about 8 meV per Sr atom), hcp Mg and hcp Zn. The magnetic state that is counted for Sr may not be the lowest in this method, and a lower one would raise the formation energy.", "The relaxed crystal is itself among the listed phases, one from Alexandria.", "The magnetic order is undecided, since the lowest states are too close to rank with confidence. Each spin is spread over several atoms or lies between them. The spin density's absolute value adds up to 1.85 μB per formula unit, and the moments within atomic spheres, without their signs, to 0.21. The state that counts as parallel spins has a net moment of 0.12 μB per formula unit, though part of that state's own spin density is opposed, so that its absolute value adds up to 1.32. DFT often gives a metal weak moments that the real one lacks, so this one's may not be real.", "In its magnetic order, a distortion strains the crystal by up to 0.3% and shifts atoms by up to 0.01 Å, which is averaged out in the structure that is given."]}, "run_times": {"relaxation_and_ground_state": ["The learned potential PET-MAD, first guess at the structure, which DFT may not use (16 atoms): 12 s on 4 vCPUs (Intel Xeon).", "r²SCAN single point, 3 runs (16 atoms): from 15 s (75 k-points, light settings) to 51 s (4×4×4 k-mesh, spin-polarised, light settings) on 4 vCPUs (AMD EPYC), summing to 1.7 min.", "r²SCAN single point, 7 runs (spin-polarised, light settings): from 10 s (16 atoms, 75 k-points) to 1.7 min (32 atoms, 32 k-points) on 16 vCPUs (AMD EPYC), summing to 5.0 min.", "r²SCAN relaxation, 3 runs (16 atoms): from 19 s (147 k-points, 5 steps) to 75 s (147 k-points, spin-polarised, 4 steps) on 16 vCPUs (AMD EPYC), summing to 2.7 min.", "r²SCAN single point, 10 runs (spin-polarised): from 29 s (16 atoms, 32 k-points, light settings) to 15 min (32 atoms, 32 k-points, light settings) on 4 vCPUs (Intel Xeon), summing to 55 min.", "r²SCAN single point, 6 runs (32 atoms, spin-polarised): from 3.8 min (108 k-points) to 12 min (216 k-points) on 16 vCPUs (Intel Xeon), summing to 45 min.", "r²SCAN relaxation (32 atoms, 72 k-points, spin-polarised, 4 steps): 4.5 min on 16 vCPUs (Intel Xeon).", "r²SCAN single point with band energies (32 atoms, 72 k-points, bands at 53 k-points, spin-polarised): 3.4 min on 16 vCPUs (Intel Xeon).", "Together these used 20 vCPU-hours."]}}